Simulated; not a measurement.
{"step": "cyclo[CCCH2CH2CCCH2CH2]* + O* → cyclo[CCCH2CH2CCCH2CH]* + OH*", "face": "Ir(100)", "about": "Part of a network of reactions for the thermal atomic layer deposition of Ir on itself. The slab was cut from the crystal at rev-vdW-DF2's lattice (a = 3.859 Å), and is 7.7 Å thick, with its lowest 60% of atoms held. In rev-vdW-DF2 its surface energy is 22% above that of the lowest face that was tried, (111). In rev-vdW-DF2's tests of this slab with Cl, CO and an adatom, a finer k-mesh than the energies' moved an energy of adsorption by up to 0.009 eV (0.5%), a wider cell (where the site was the same) by 0.02 eV (0.9%), and more held layers by 0.06 eV (3.3%), where the percentages are of those energies' mean size. This face is as it was cut. A real clean Ir(100) takes on a denser, nearly hexagonal top layer, which many adsorbates undo, and which wasn't calculated.", "method": "Plane-wave PAW DFT in our DFT code. rev-vdW-DF2 made the structures and vibrations, from starts that learned potentials proposed, and r²SCAN+rVV10, optB88-vdW and RPBE are single points on those structures. optB88-vdW is close kin to rev-vdW-DF2, so their agreement shows little, and RPBE has no dispersion, so it binds large fragments too weakly. A star marks what is adsorbed. Each fragment is alone in its cell on a clean face, where a film that grows is crowded and rough. Energies are electronic, with no zero-point energy unless they say so. The slab is Ir80, with its lowest 48 atoms held, in a cell of 1.19 nm² by 25 Å, with a dipole correction. Its k-mesh is 2×2 shifted for structures and 3×3 shifted for energies, which are extrapolated from a Gaussian smearing of 0.2 eV. Each energy had a search for lower electronic states. rev-vdW-DF2's also tested for a magnet, and the other methods have spin only where it found one. Wavenumbers are with the slab held still, so by the reduced mass the stretch of a bond to one of its atoms is too low, by up to about half where that atom is much the lighter. Reactants and products are each at their lowest found, and apart, from runs that aren't among those timed here. Atoms count as bonded within 1.22 times the sum of their covalent radii plus 0.1 Å, and hollows of different stacking aren't told apart.", "search": "The learned potential PET-MAD began 18 scans and 40 guesses with the bonds half made, and refined the lowest, which it also tried at 24 other places. Another learned potential climbed from 32 copies of the lowest tops. DFT tried 2 of the lowest paths, and a lower one may exist. Moves between sites and conformers are taken to be faster than the step. One calculator jumped between all these structures, which is the likely cause of any warning on its trajectory's energy.", "known_errors": ["Against 15 barriers of small molecules on Ru, Rh, Ir and NiAl, derived from measurements (three are those of functionals that match molecular beams, one of them RPBE), the mean absolute error was 0.41 eV (46% of the mean size) in rev-vdW-DF2, 0.50 (55%) in r²SCAN+rVV10, 0.35 (39%) in optB88-vdW and 0.16 (18%) in RPBE. On average rev-vdW-DF2 put the 7 from the gas 0.56 eV (77%) too low, the 5 splittings on the surface 0.29 eV (31%) too low and the 3 recombinations 0.28 eV (22%) too high. In rev-vdW-DF2, 29 differences between them of over 0.2 eV (0.87 on average) were 58% off, and 86% had the right sign. So rev-vdW-DF2 missed our pass mark (0.2 eV and 25%, with differences under 50% off and 85% right in sign). RPBE met it. Trends between faces are barely tested. No measured case had a halogen, a precursor or a large ligand, or was on Mo or a silicide.", "A random 162 steps were searched again on PET-MAD alone, about three times as hard and from another seed. In rev-vdW-DF2 its top was over 0.1 eV lower (about 14% of a typical barrier) in 24, and that much higher in 11. Only 10 of the lower ones were converged saddles that lead to the products, and those were at most 0.5 eV lower.", "As a test of the program alone, VASP made r²SCAN+rVV10 single points on the same structures for 1099 steps of smaller fragments without spin. Its barriers differed from our DFT code's by a mean 0.004 eV (0.6% of their mean size), and by at most 0.03."], "outcome": "The top is a saddle that was converged on DFT's forces, with a negative curvature along its mode. DFT relaxations from its two sides gave the structures before and after it. Those could stop at 0.05 eV/Å, so either may be a shelf and no true minimum.", "top_above_the_reactants_eV": {"rev-vdW-DF2": 1.04, "r²SCAN+rVV10": 1.1, "optB88-vdW": 1.11, "RPBE": 1.16, "range": "0.12 eV, 11% of their mean size (0.07 eV without RPBE)"}, "reaction_energy_eV": {"rev-vdW-DF2": -0.2, "r²SCAN+rVV10": -0.32, "optB88-vdW": -0.14, "RPBE": -0.16, "range": "0.18 eV, 88% of their mean size (0.18 eV without RPBE)", "signs": "agree"}, "rates": {"about": "By transition-state theory, at kT/h over the highest in free energy of the top and the two sides, with no tunnelling, diffusion or count of equivalent paths. Where two fragments meet, a constant is per site, and is to be multiplied by both coverages. The adsorbate's atoms vibrate harmonically on a rigid slab, with imaginary modes and those under 50 cm⁻¹ raised to that, which understates the entropy of what is loosely bound.", "°C": [200, 300, 400], "forward": {"rev-vdW-DF2_zero_point_change_to_the_top_eV": -0.19, "rev-vdW-DF2_prefactor_over_the_top_at_300_°C_per_s": "6.3e+12", "log10_rate_constant_per_s": {"rev-vdW-DF2": [3.6, 5.3, 6.4], "r²SCAN+rVV10": [3.0, 4.8, 6.0], "optB88-vdW": [2.9, 4.7, 5.9], "RPBE": [2.3, 4.2, 5.6], "range": [1.3, 1.1, 0.8], "range_without_RPBE": [0.7, 0.6, 0.5]}}, "backward": {"rev-vdW-DF2_zero_point_change_to_the_top_eV": -0.18, "rev-vdW-DF2_prefactor_over_the_top_at_300_°C_per_s": "7.3e+12", "log10_rate_constant_per_s": {"rev-vdW-DF2": [1.5, 3.5, 4.9], "r²SCAN+rVV10": [-0.3, 2.0, 3.7], "optB88-vdW": [1.4, 3.5, 4.9], "RPBE": [0.7, 2.8, 4.4], "range": [1.8, 1.5, 1.2], "range_without_RPBE": [1.8, 1.5, 1.2]}}}, "in_rev-vdW-DF2": {"apart": {"cyclo[CCCH2CH2CCCH2CH2]*": "C to 2 Ir (×4)", "O*": "O to 2 Ir", "cyclo[CCCH2CH2CCCH2CH]*": "C to 2 Ir (×4); C to 1 Ir", "OH*": "O to 2 Ir"}, "along_the_path": {"before": {"eV_against_the_top_on_the_structures_mesh": -1.1, "parting_C3–H4_Å": 1.1, "forming_H4–O17_Å": 2.2, "bonded": "C to 2 Ir (×4); O to 2 Ir"}, "top": {"eV_against_the_top_on_the_structures_mesh": 0.0, "parting_C3–H4_Å": 1.49, "forming_H4–O17_Å": 1.15, "bonded": "C to 2 Ir (×4); O to 2 Ir"}, "after": {"eV_against_the_top_on_the_structures_mesh": -0.83, "parting_C3–H4_Å": 2.39, "forming_H4–O17_Å": 0.98, "bonded": "C to 2 Ir (×4); C to 1 Ir; O to 2 Ir"}}, "at_the_top": {"bonds_to_the_slab_Å": {"C1–Ir(s)": [2.11, 2.12], "C2–Ir(s)": [2.1, 2.16], "C9–Ir(s)": [2.12, 2.13], "C10–Ir(s)": [2.12, 2.14], "O17–Ir(s)": [2.04, 2.04]}, "own_bonds_Å": {"C1–C2": 1.47, "C2–C3": 1.46, "C3–C6": 1.56, "C6–C9": 1.53, "C9–C10": 1.46, "C10–C11": 1.52, "C1–C14": 1.53, "C11–C14": 1.59, "H4–O17": 1.15}, "bader_charge_e": -1.18, "bader_charges_e": {"C1": -0.21, "C2": -0.22, "C3": -0.15, "C6": 0.04, "C9": -0.22, "C10": -0.22, "C11": 0.04, "C14": 0.04, "O17": -0.87}, "work_function_eV": {"clean": 5.81, "with_it": 4.9}, "d_band_centre_of_the_bonded_atoms_when_clean_eV": -2.02, "largest_move_of_a_slab_atom_Å": 0.11, "wavenumbers_cm-1": "1186i 162 190 204 219 260 276 313 347 353 374 391 404 463 526 549 580 608 649 714 779 818 820 845 857 904 958 990 1021 1034 1090 1110 1140 1156 1182 1198 1205 1235 1264 1281 1304 1408 1415 1436 2898 2928 2937 2940 2957 2994 3009", "structure_Å": "C1 0.00 0.00 1.56; C2 -1.47 0.05 1.54; C3 -2.37 -0.51 2.54; H4 -3.72 -0.19 1.99; H5 -2.62 0.10 3.43; C6 -2.25 -2.04 2.77; H7 -1.75 -2.27 3.73; H8 -3.26 -2.48 2.83; C9 -1.49 -2.63 1.57; C10 -0.03 -2.64 1.57; C11 0.74 -2.12 2.78; H12 0.34 -2.54 3.72; H13 1.79 -2.43 2.70; C14 0.68 -0.53 2.82; H15 1.71 -0.15 2.88; H16 0.13 -0.19 3.72; O17 -4.75 0.00 1.53; Ir(s) 0.60 -1.32 0.01; Ir(s) 0.62 1.38 0.09; Ir(s) -2.11 -1.33 0.00; Ir(s) -2.09 1.42 0.08; Ir(s) -2.14 -4.02 0.10; Ir(s) 0.60 -4.02 0.09; Ir(s) -4.89 -1.39 0.05; Ir(s) -4.85 1.45 0.10"}}, "run_times": ["a search for a fragment's poses with the learned potential PET-MAD (96 atoms): 525 s on 16 vCPUs (AMD EPYC).", "a search for a step's saddles with the learned potential PET-MAD (97 atoms): 1,753 s on 16 vCPUs (Intel Xeon).", "rev-vdW-DF2 search for a saddle and its ends in our DFT code, with the learned potential PET-MAD choosing the steps (97 atoms): 1,017 s on 16 vCPUs (Intel Xeon).", "rev-vdW-DF2 relaxation of a slab in our DFT code (80 atoms): 58 s on 16 vCPUs (Intel Xeon).", "rev-vdW-DF2 single point on a slab in our DFT code, with a search for lower electronic states, 3 runs (80 to 97 atoms): 29 to 805 s each on 16 vCPUs (AMD EPYC, Intel Xeon).", "r²SCAN+rVV10 single point on a slab in our DFT code, with a search for lower electronic states, 2 runs (80 to 97 atoms): 193 to 668 s each on 16 vCPUs (AMD EPYC, Intel Xeon).", "optB88-vdW single point on a slab in our DFT code, with a search for lower electronic states, 2 runs (80 to 97 atoms): 49 to 213 s each on 16 vCPUs (AMD EPYC, Intel Xeon).", "RPBE single point on a slab in our DFT code, with a search for lower electronic states, 2 runs (80 to 97 atoms): 50 to 56 s each on 16 vCPUs (AMD EPYC).", "searches for saddles and their ends with a learned potential, and not DFT (97 atoms): 12 s on one shared H100.", "rev-vdW-DF2 force constants of an adsorbate by finite differences in our DFT code, 3 runs (97 atoms): 986 to 1,367 s each on 16 vCPUs (AMD EPYC, Intel Xeon)."]}